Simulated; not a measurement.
{"formula": "CaPtSn", "space_group": "P-62m", "property": "band gap", "method": {"name": "HSE06, without phonons or spin–orbit coupling", "program": "dft", "known_error": "In our tests HSE06 closed several narrow gaps, of up to 0.3 eV, and an optical one of 0.75 eV. A zero can also be false where the real crystal has a lower symmetry."}, "caution": "The crystal's structure or ground state is in some doubt; see the notes after the results.", "values": {"band_gap_eV": 0.0, "band_gap_with_spin_orbit_eV": null}, "structure": {"cell": {"a": 7.395, "c": 4.193}, "sites": [["Ca", "3f", 0.4088, 0, 0], ["Pt", "1a", 0, 0, 0], ["Pt", "2d", "1/3", "2/3", 0.5], ["Sn", "3g", 0.7448, 0, 0.5]], "relaxed_in": "r²SCAN", "starting_structure": "a calculated one from the Open Quantum Materials Database"}, "ground_state": {"method": "r²SCAN", "program": "dft", "energy_above_hull_meV_per_atom": 42, "band_gap_eV": 0.0, "band_gap_with_spin_orbit_eV": 0.0, "magnetic_order": "none"}, "notes_on_the_results": {"notes": ["HSE06 with spin–orbit coupling wasn't run, since so plain a metal would have no gap with it either.", "The remaining notes are on the crystal's structure and ground state.", "The crystal lies 42 meV per atom above another structure of this formula, one from the Materials Project in space group Pnma."]}, "run_times": {"this_property": ["HSE06 single point with band energies (9 atoms, 112 k-points, bands at 4 k-points): 36 s on 16 vCPUs (AMD EPYC)."]}}